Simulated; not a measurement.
{"material": "amorphous In₅Se₅₅Te₄₀", "family": "selector and phase-change alloys", "design": {"base": "Se", "second": "In", "second_percent": 5, "third": "Te", "third_percent": 40, "fourth": null, "fourth_percent": 0}, "nominal_atomic_percent": {"In": 5.0, "Se": 55.0, "Te": 40.0}, "method": "One cell of this glass, which learned potentials quenched from the melt and DFT then relaxed. One cell's values scatter about the glass's. The melts were cooled under a load, which was chosen to bring six trial glasses near their measured densities. So fast a quench leaves more disorder than a real glass has, and the composition may really crystallise or unmix. VASP then calculated the cells in r²SCAN+rVV10 at one k-point, without spin. A cell counts as relaxed if no force is over 0.15 eV/Å. A learned potential proposes how the ions follow a strain or a field, and directions in which it slides are pinned. That can leave one cell's modulus a fifth too high. The moduli are Voigt's averages, an upper bound. Neighbours are counted within 0.4 Å of the sum of their covalent radii but not across four-membered rings, and their means are over the atoms. The mean bond length averages each kind of bond's median. The formation energy is from the elements' crystals and molecules, whose runs had their own cutoff and k-meshes, with no correction. The electrons' responses are plain r²SCAN's. The spectrum is of independent electrons on a finer mesh, with the empty bands raised by HSE06's shift. Tauc's line is fitted where α is 100,000 to 400,000 per cm. The index is at 1550 nm, from that spectrum alone. The index leaves out the defects' absorption, below the Tauc gap or under 0.25 eV in r²SCAN. A nearly gapless cell's index can be a fifth from the others'.", "check_against_measurements": {"summary": "Against measurements on chalcogenide films and glasses, this method's mean error, and its root-mean-square error in a change, were: density 3% low and 4% (32 cases, and 1 with no value); Young's modulus 14% low and 20% (32 cases); index 7% high and 11% (18 cases); dielectric constant κ 4% high and 24% (8 cases, and 2 with no value); Tauc gap 22% low and 29% (27 cases). Over amorphous materials of all sorts, they were 1% high and 2% for 50 bond lengths, and 1% high and 13% for 53 coordination numbers. Between like materials the Tauc gap did no better than predicting no change. There were too few cases to judge dielectric constant κ. No formation energy or thermal conductivity was compared.", "properties": {"density": {"bar": "met", "least_change_taken_as_resolved": "10%"}, "Young's modulus": {"bar": "missed, with an error in a change of 20%, against a bar of 13% and 44% for predicting no change", "least_change_taken_as_resolved": "22%"}, "refractive index": {"bar": "missed, with an error in a change of 11%, against a bar of 3.5% and 22% for predicting no change", "least_change_taken_as_resolved": "13%"}, "mean bond length": {"bar": "missed, with an error in a change of 2.7% among films, against a bar of 2% and 22% for predicting no change", "least_change_taken_as_resolved": "4%"}, "mean coordination number": {"bar": "missed, with an error in a change of 13% (15% among films), against a bar of 10% and 69% for predicting no change", "least_change_taken_as_resolved": "17%"}}, "failed": {"Tauc gap, between like materials": "an error in a change of 29%, against a bar of 9% and 24% for predicting no change"}}, "atoms_in_the_cell": {"In": 6, "Se": 55, "Te": 40}, "density_g_per_cm3": 5.084, "youngs_modulus_gpa": 17.94, "mean_coordination": 2.337, "mean_bond_length_angstrom": 2.615, "formation_energy_ev_per_atom": 0.011, "bulk_modulus_gpa": 14.182, "shear_modulus_gpa": 6.958, "failures": [], "structure_from_the_learned_potential": {"cubic_cell_side_angstrom": 14.825, "positions_angstrom": {"In": [[1.25, 6.255, 2.261], [12.48, 9.68, 10.444], [3.274, 8.813, 5.22], [0.304, 9.254, 3.406], [13.887, 13.536, 9.503], [3.682, 11.024, 2.34]], "Se": [[13.28, 12.48, 13.641], [7.888, 2.529, 2.483], [6.498, 12.392, 11.847], [14.592, 8.885, 9.09], [10.025, 10.782, 12.573], [0.768, 0.19, 5.301], [1.991, 11.063, 4.35], [8.738, 0.626, 14.392], [14.729, 3.233, 13.142], [5.399, 14.294, 1.817], [3.433, 0.393, 12.893], [11.278, 2.564, 11.511], [10.626, 8.126, 9.355], [11.716, 2.21, 1.389], [4.319, 8.459, 2.493], [13.818, 13.411, 2.417], [13.74, 8.67, 12.553], [5.601, 5.363, 1.053], [0.272, 5.515, 7.542], [6.043, 12.228, 2.978], [11.994, 5.811, 11.834], [14.223, 11.743, 0.835], [2.514, 9.62, 11.581], [9.312, 5.634, 1.491], [1.202, 7.097, 4.777], [4.126, 4.266, 6.614], [14.652, 0.496, 11.294], [10.383, 3.602, 7.57], [1.832, 5.456, 10.955], [11.11, 5.471, 6.283], [0.27, 4.301, 9.553], [13.689, 5.645, 1.057], [4.789, 0.432, 9.821], [6.491, 8.619, 3.505], [10.301, 11.395, 7.337], [1.202, 12.319, 8.721], [0.498, 10.428, 12.507], [9.698, 13.791, 2.851], [2.848, 8.59, 7.864], [1.462, 8.59, 1.163], [8.761, 9.866, 1.387], [3.441, 1.264, 0.264], [5.835, 9.449, 5.634], [2.288, 3.906, 2.296], [8.148, 5.996, 11.98], [11.847, 12.143, 10.193], [9.307, 14.38, 12.39], [7.359, 6.833, 0.75], [3.845, 1.914, 6.512], [11.527, 0.311, 12.045], [3.431, 11.782, 14.669], [9.14, 4.636, 9.349], [6.768, 12.433, 9.501], [5.991, 8.56, 10.134], [12.819, 9.377, 4.505]], "Te": [[9.286, 10.692, 5.04], [9.013, 3.181, 4.667], [0.839, 13.795, 12.999], [6.84, 1.11, 7.112], [9.719, 0.018, 5.627], [12.796, 0.8, 7.986], [8.845, 9.906, 8.806], [5.176, 4.921, 4.371], [12.795, 6.889, 7.723], [4.12, 9.543, 13.592], [6.552, 1.867, 11.15], [8.343, 3.719, 13.259], [2.817, 14.678, 3.796], [12.039, 3.864, 13.66], [7.533, 10.153, 12.593], [5.599, 1.589, 3.275], [3.779, 13.081, 7.12], [0.59, 5.672, 13.342], [11.535, 11.528, 3.62], [6.801, 11.248, 0.527], [4.77, 7.033, 8.535], [9.324, 0.573, 8.388], [4.813, 10.826, 8.695], [0.811, 2.68, 5.928], [6.71, 3.932, 9.202], [2.984, 2.168, 9.224], [6.402, 13.338, 6.247], [10.966, 14.697, 0.865], [10.725, 7.33, 2.774], [13.504, 3.484, 4.387], [2.66, 2.851, 12.049], [14.762, 2.839, 1.984], [5.651, 3.714, 13.784], [10.784, 10.99, 0.249], [7.715, 5.637, 5.173], [10.191, 7.106, 13.03], [12.4, 13.994, 5.801], [14.756, 10.644, 7.279], [12.486, 8.015, 0.7], [1.487, 14.613, 1.301]]}}, "structure_relaxed_by_dft": {"cubic_cell_side_angstrom": 14.904, "positions_angstrom": {"In": [[1.238, 6.526, 1.89], [12.761, 9.572, 10.573], [2.89, 8.61, 5.214], [0.121, 9.447, 3.308], [13.963, 13.407, 9.486], [3.542, 10.69, 2.253]], "Se": [[13.184, 12.769, 13.693], [7.749, 2.291, 2.731], [6.841, 12.336, 11.781], [0.035, 8.75, 9.306], [10.342, 11.043, 12.971], [0.424, 0.177, 5.134], [1.985, 11.018, 4.426], [8.887, 1.074, 14.772], [0.417, 3.241, 12.92], [5.275, 14.056, 1.877], [3.308, 0.549, 13.012], [11.293, 2.587, 11.198], [10.857, 8.008, 9.571], [11.976, 2.009, 2.486], [4.562, 8.308, 3.103], [13.879, 13.606, 2.384], [13.819, 8.884, 12.916], [5.769, 5.312, 1.371], [0.349, 5.576, 7.176], [5.991, 11.95, 3.007], [11.876, 6.074, 12.246], [14.142, 11.932, 0.768], [2.41, 9.641, 11.624], [9.699, 5.215, 1.943], [0.808, 7.096, 4.448], [3.795, 4.236, 6.724], [14.675, 0.418, 11.135], [10.347, 3.81, 7.674], [1.984, 5.489, 10.495], [11.255, 5.543, 6.276], [0.551, 4.205, 9.102], [13.923, 5.784, 0.582], [5.36, 0.527, 9.549], [6.454, 8.861, 4.419], [10.411, 11.35, 7.545], [1.096, 12.387, 8.219], [0.511, 10.623, 12.581], [9.562, 13.707, 2.949], [3.387, 7.271, 7.416], [1.444, 9.002, 1.068], [8.8, 9.603, 1.511], [3.68, 1.124, 0.378], [5.447, 10.239, 6.402], [2.372, 4.21, 1.666], [7.893, 6.459, 12.039], [11.933, 11.997, 10.197], [9.251, 14.742, 12.808], [7.769, 6.436, 1.11], [3.689, 1.818, 6.502], [11.43, 0.43, 12.078], [3.774, 11.732, 14.702], [8.992, 5.04, 9.254], [7.029, 12.41, 9.428], [5.511, 8.876, 10.147], [12.798, 9.431, 4.594]], "Te": [[9.237, 10.782, 5.255], [8.73, 2.94, 5.013], [0.574, 14.078, 13.164], [6.928, 1.302, 7.325], [9.807, 14.813, 5.57], [12.663, 0.685, 8.055], [9.063, 9.765, 9.027], [4.913, 4.708, 4.468], [13.012, 6.835, 7.743], [4.115, 9.471, 13.562], [6.762, 2.206, 11.216], [8.16, 4.179, 13.242], [2.582, 14.608, 3.812], [12.071, 3.81, 13.367], [7.978, 10.164, 12.586], [5.387, 1.354, 3.28], [4.167, 13.22, 6.647], [0.575, 5.81, 12.692], [11.471, 11.533, 3.765], [6.83, 10.98, 0.622], [5.822, 7.923, 7.878], [9.701, 0.652, 8.464], [4.651, 11.439, 8.898], [0.53, 2.671, 5.689], [6.589, 4.209, 9.238], [3.116, 1.83, 9.048], [6.9, 13.626, 6.126], [10.945, 0.067, 1.198], [10.997, 7.109, 3.072], [13.666, 3.968, 4.008], [2.877, 2.904, 12.012], [14.851, 3.222, 1.503], [5.754, 3.532, 14.317], [10.856, 10.888, 0.681], [7.412, 5.458, 5.232], [9.93, 7.225, 13.452], [12.379, 13.705, 5.976], [14.751, 10.347, 7.332], [12.336, 8.164, 0.832], [1.228, 0.183, 1.396]]}}, "run_times": ["melt and quench on a learned NEP in LAMMPS, and an anneal on PET-MAD-S 1.6, 6 runs (99 to 101 atoms): 825 to 1,282 s each on 4 vCPUs (AMD EPYC).", "r²SCAN+rVV10 relaxation in VASP, 6 runs (99 to 101 atoms): 1,184 to 3,235 s each on 16 vCPUs (AMD EPYC, Intel Xeon).", "r²SCAN response to a field in VASP, with no result, 3 runs: 71 to 12,292 s each on 16 vCPUs (AMD EPYC, Intel Xeon).", "r²SCAN+rVV10 elastic constants in VASP, 4 runs (99 to 101 atoms): 1,277 to 2,892 s each on 16 vCPUs (AMD EPYC).", "HSE06 levels in VASP, 4 runs (99 to 101 atoms): 234 to 328 s each on 16 vCPUs (AMD EPYC, Intel Xeon).", "r²SCAN optical spectrum in VASP, 4 runs (99 to 101 atoms): 473 to 1,149 s each on 16 vCPUs (AMD EPYC, Intel Xeon).", "r²SCAN response to a field in VASP (101 atoms): 5,065 s on 16 vCPUs (AMD EPYC).", "r²SCAN+rVV10 force constants in VASP (101 atoms): 922 s on 16 vCPUs (AMD EPYC).", "r²SCAN+rVV10 elastic constants in VASP, with no result, 2 runs: 280 to 298 s each on 16 vCPUs (AMD EPYC)."]}